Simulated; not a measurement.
{"formula": "ZnFe2O4", "space_group": "P3m1", "property": "magnetic ground state among collinear orders", "method": {"name": "r²SCAN+U (U = 2.5 eV on Fe)", "program": "dft", "known_error": "On oxides and halides with a U in our tests, it told rightly whether a magnet has a net moment or is an antiferromagnet in 158 of 184, missed measured ordered moments by 0.3 μB on average, and gave an order to 10 of 11 that really have none. Its competing phases and elements may have used any of our builds. Put on one zero, their energies agreed within 0.13 meV per atom in nine of ten, but about one magnetic run in fifty ended in another state."}, "notes": ["The moments are spins alone, and a site's is that within a sphere whose radius is about 0.4 of its atom's shortest bond.", "A label such as Fe1 counts that element's sites, in the structure's order.", "In our tests on oxides, the gap in r²SCAN with a U missed measured ones by 0.5 eV on average, and was about as often too wide as too narrow."], "caution": "Some of these results are doubtful; see the notes after them.", "structure": {"cell": {"a": 5.971, "c": 14.626}, "sites": [["Zn", "1a", 0, 0, 0], ["Zn", "1a", 0, 0, 0.2496], ["Zn", "1a", 0, 0, 0.623], ["Zn", "1b", "1/3", "2/3", 0.3355], ["Zn", "1b", "1/3", "2/3", 0.58], ["Zn", "1c", "2/3", "1/3", 0.917], ["Fe", "1b", "1/3", "2/3", 0.9597], ["Fe", "1c", "2/3", "1/3", 0.2935], ["Fe", "1c", "2/3", "1/3", 0.6682], ["Fe", "3d", 0.1671, 0.8329, 0.7913], ["Fe", "3d", 0.5002, 0.4998, 0.1258], ["Fe", "3d", 0.8352, 0.1648, 0.4594], ["O", "1a", 0, 0, 0.3841], ["O", "1a", 0, 0, 0.8636], ["O", "1b", "1/3", "2/3", 0.1995], ["O", "1b", "1/3", "2/3", 0.7173], ["O", "1c", "2/3", "1/3", 0.0514], ["O", "1c", "2/3", "1/3", 0.5385], ["O", "3d", 0.156, 0.844, 0.5354], ["O", "3d", 0.1796, 0.8204, 0.045], ["O", "3d", 0.4858, 0.5142, 0.8719], ["O", "3d", 0.5142, 0.4858, 0.3792], ["O", "3d", 0.8195, 0.1805, 0.2053], ["O", "3d", 0.8388, 0.1612, 0.7143]], "relaxed_in": "r²SCAN+U (U = 2.5 eV on Fe)", "starting_structure": "a calculated one from the Materials Project"}, "values": {"magnetic_order": "ferrimagnetic", "kind_of_order_is_decided_in_this_method": true, "net_moment_μB_per_formula_unit": 1.67, "magnetisation_T": 0.26, "site_moments_μB": {"Fe1": -4.01, "Fe2": 4.0, "Fe3": -3.76, "Fe4": 4.0, "Fe5": -4.01, "Fe6": 3.99, "O1": 0.31, "O2": 0.28, "O3": -0.29, "O4": 0.31, "O5": -0.28, "O6": 0.1, "O7": 0.23, "O8": -0.29, "O9": 0.11, "O10": 0.28, "O11": -0.11, "O12": 0.04}, "list_of_orders": [{"order": "the ground state's order (spins opposed in none of the Fe1–Fe5 pairs at 2.98 Å, all of the Fe1–Fe4 pairs at 2.99 Å, all of the Fe2–Fe5 pairs at 2.99 Å and all of the Fe3–Fe4 pairs at 3.50 Å)", "energy_meV_per_magnetic_atom": -48}, {"order": "spins opposed in all of the Fe1–Fe5 pairs at 2.98 Å, none of the Fe1–Fe4 pairs at 2.99 Å, all of the Fe2–Fe5 pairs at 2.99 Å and all of the Fe3–Fe4 pairs at 3.50 Å", "energy_meV_per_magnetic_atom": -47}, {"order": "spins opposed in none of the Fe1–Fe5 pairs at 2.98 Å, none of the Fe1–Fe4 pairs at 2.99 Å, all of the Fe2–Fe5 pairs at 2.99 Å and all of the Fe3–Fe4 pairs at 3.50 Å", "energy_meV_per_magnetic_atom": -47}, {"order": "parallel spins", "energy_meV_per_magnetic_atom": 0}]}, "measured": ["Measured on ZnFe2O4 (spinel, Fd-3m): saturation magnetisation 0.319 T (film, nanostructure, sputtered, annealed 200 C in air, nanocrystalline, cation-disordered, field in plane).", "Measured on ZnFe2O4 (spinel, Fd-3m): saturation magnetisation 0.276 T (film, nanostructure, sputtered, annealed 300 C in air, nanocrystalline, cation-disordered, field in plane)."], "ground_state": {"method": "r²SCAN+U", "program": "dft", "energy_above_hull_meV_per_atom": 5}, "notes_on_the_results": {"notes": ["By their coarse meshes of k-points, the list's energies can be several meV off.", "Spins are parallel out to 2.98 Å, and opposed in all of the Fe2–Fe5 pairs at 3.00 Å and in all of the Fe1–Fe4 pairs at 3.00 Å.", "This is the lowest state found from 69 collinear starts. The list's distances and energies, per Fe, are from rougher runs with fewer k-points, on the structure relaxed from parallel spins. With the two compared states relaxed and with the full k-points, this state lies 50 meV per Fe below parallel spins. The list leaves out further states, from −47 up."]}}